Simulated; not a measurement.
{"formula": "Y2O3", "space_group": "Pnma", "property": "point defect", "of": {"defect": "Cl on O's site", "site": ["O", "4c", 0.0255, 0.25, 0.3916]}, "method": {"name": "HSE06 supercell at one k-point, with the atoms held where r²SCAN left them after a search in PBEsol, and corrected for its size", "program": "VASP 6.6.1, with our DFT code for the band gap and the permittivities, and pydefect 0.10.1 for the correction", "known_error": "Twenty donors' levels were 0.13 eV from measured ones on average, but the eight deeper than 0.1 eV were 0.3 off and the worst 1.2."}, "notes": ["Charges from +1 to −1 were calculated, in a supercell of 120 atoms whose images lie 11.6 Å apart. There, at one mean-value k-point, away from Γ, VASP relaxed twelve defect structures with PBEsol, and then, with r²SCAN, the best at each charge that the defect held. A relaxation stops, often at its first step in the second functional, once it is predicted to gain under 4 meV more in the first or 8 meV in the second, and that gain is counted. One that runs out of steps may have up to 50 meV left. The size correction (after Kumagai and Oba) uses a static permittivity of 20 to 31 by axis. Of three sites it is on the one that is lowest at a charge of +1, by 0.43 and 0.58 eV in PBEsol. Its other charges were started only there, and on another site its levels may differ.", "Only the nearest neighbours are listed, so longer bonds may be left out.", "The remaining notes are on the crystal's structure and ground state.", "The gap in r²SCAN is typically 20 to 30% too narrow, by our tests."], "caution": "Some of these results are doubtful; see the notes after them.", "values": {"host_band_gap_eV": 4.28, "stable_charges": [1, 0], "transition_levels": [{"charges": "+1/0", "above_valence_band_eV": 4.26, "below_conduction_band_eV": 0.02, "kind": "shallow donor"}]}, "structure": {"cell": {"a": 5.975, "b": 3.315, "c": 12.926}, "sites": [["Y", "4c", 0.1822, 0.25, 0.198], ["Y", "4c", 0.2594, 0.25, 0.9492], ["O", "4c", 0.0255, 0.25, 0.3916], ["O", "4c", 0.1287, 0.25, 0.7806], ["O", "4c", 0.3614, 0.25, 0.5631]], "relaxed_in": "r²SCAN", "starting_structure": "a calculated one from the Materials Cloud three-dimensional crystals database, as copied in the data set Massive Atomic Diversity"}, "ground_state": {"method": "r²SCAN", "program": "our DFT code", "energy_above_hull_meV_per_atom": 101, "magnetic_order": "none"}, "notes_on_the_results": {"notes": ["VASP then ran HSE06 on two of the defect's structures and on the perfect cell, with the atoms held. Those are the states that were stable in r²SCAN or might become so, and the hybrid hasn't tested any other charge. The valence-band top is the perfect cell's highest level, moved by r²SCAN's step from its k-point to the true top, and the gap of 4.3 eV is HSE06's by our DFT code.", "As the Fermi level rises through the gap, the defect's charge goes from +1 to 0. (+1/0) is shallow: no deeper state of its electron was found, and a hydrogen-like model with a calculated band mass of 0.68 free-electron masses binds it by roughly 0.016 eV. No negative state was found to be stable in the gap.", "Counting from the valence-band top, the study from r²SCAN's energies, in the same gap, has (+1/0) shallow, about 0.016 eV from the conduction-band bottom by a hydrogen-like model.", "At a charge of +1, it has 5 Y at 2.55 to 2.76 Å and 7 O at 2.88 to 3.11 Å, where O had 5 Y at 2.23 to 2.67 Å and 7 O at 2.90 to 3.01 Å.", "In HSE06 some of the charge is in a band at a charge of 0, so that state is left out.", "At a charge of −1 the extra electrons spread widely from each of the search's usual starting structures that settled in PBEsol, whose conduction band lies too low. So four distorted starting structures were relaxed again at a k-point where that band lies 0.44 eV higher. None gave a settled structure with those electrons localised in the gap. A DX centre isn't ruled out.", "These further numbers aren't settled. A state at a charge of 0 isn't counted, since some of the charge is in a band. If it is counted, then by HSE06's own states, at +1 and 0, (+1/0) lies 0.09 eV inside the conduction band. The energy of so spread an electron depends on the cell. At its one k-point, the perfect crystal's lowest empty level lies 0.31 eV above the conduction-band bottom, and the electron gains up to 0.09 eV by exchange with itself.", "A shallow level's depth isn't the hybrid's own, since the model takes its mass and permittivity from the study in r²SCAN. HSE06 often makes so wide a gap too narrow, by a few tenths of an eV or, in the widest, by over 2 eV, so levels may lie further from one edge or both than is given, and one just inside the true gap may be missed.", "The remaining notes are on the crystal's structure and ground state.", "The crystal lies 101 meV per atom above another structure of this formula, a measured one (COD 1513300) in space group Ia-3."]}, "run_times": {"this_property": ["Our DFT code, r²SCAN single point (20 atoms, 36 k-points): 11 s on 4 vCPUs (AMD EPYC).", "Our DFT code, HSE06 single point with band energies (20 atoms, 24 k-points, bands at 2 k-points): 54 s on 16 vCPUs (AMD EPYC).", "Our DFT code, r²SCAN single point with band energies (20 atoms, 135 k-points, bands at 4 k-points): 18 s on 4 vCPUs (AMD EPYC).", "Our DFT code, r²SCAN DFPT Γ-point phonons, permittivity and Born charges with their ground state (20 atoms, 36 k-points, further k-points of its own for the field's response): 48 s on 16 vCPUs (AMD EPYC).", "pydefect, finite-size charge corrections, 14 runs: 2 to 3 s each on 4 vCPUs (AMD EPYC), summing to 32 s.", "Its runs, timed or not, include those on the perfect crystal, and the semilocal search for the defect's structures."]}}